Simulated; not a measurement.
{"step": "CHCO* → CH* + CO*", "face": "Ir(211)", "about": "Part of a network of reactions for the thermal atomic layer deposition of Ir on itself. The slab was cut from the crystal at rev-vdW-DF2's lattice (a = 3.859 Å), and is 8.5 Å thick, with its lowest 50% of atoms held. It has (111) terraces three atoms wide, between (100) steps. In rev-vdW-DF2's tests of this slab with Cl, CO and an adatom, a finer k-mesh than the energies' moved an energy of adsorption by up to 0.008 eV (0.4%), a wider cell (where the site was the same) by 0.009 eV (0.5%), and more held layers by 0.02 eV (1.2%), where the percentages are of those energies' mean size.", "method": "Plane-wave PAW DFT in our DFT code. rev-vdW-DF2 made the structures and vibrations, from starts that learned potentials proposed, and r²SCAN+rVV10, optB88-vdW and RPBE are single points on those structures. optB88-vdW is close kin to rev-vdW-DF2, so their agreement shows little, and RPBE has no dispersion, so it binds large fragments too weakly. A star marks what is adsorbed. Each fragment is alone in its cell on a clean face, where a film that grows is crowded and rough. Energies are electronic, with no zero-point energy unless they say so. The slab is Ir72, with its lowest 36 atoms held, in a cell of 1.09 nm² by 25 Å, with a dipole correction. Its k-mesh is 2×2 shifted for structures and 3×3 shifted for energies, which are extrapolated from a Gaussian smearing of 0.2 eV. Each energy had a search for lower electronic states. rev-vdW-DF2's also tested for a magnet, and the other methods have spin only where it found one. Wavenumbers are with the slab held still, so by the reduced mass the stretch of a bond to one of its atoms is too low, by up to about half where that atom is much the lighter. Reactants and products are each at their lowest found, and apart, from runs that aren't among those timed here. Atoms count as bonded within 1.22 times the sum of their covalent radii plus 0.1 Å, and hollows of different stacking aren't told apart.", "search": "The learned potential PET-MAD began 18 scans and 40 guesses with the bonds half made, and refined the lowest, which it also tried at 24 other places. Another learned potential climbed from 32 copies of the lowest tops. DFT tried 2 of the lowest paths, and a lower one may exist. Moves between sites and conformers are taken to be faster than the step. One calculator jumped between all these structures, which is the likely cause of any warning on its trajectory's energy.", "known_errors": ["Against 15 barriers of small molecules on Ru, Rh, Ir and NiAl, derived from measurements (three are those of functionals that match molecular beams, one of them RPBE), the mean absolute error was 0.41 eV (46% of the mean size) in rev-vdW-DF2, 0.50 (55%) in r²SCAN+rVV10, 0.35 (39%) in optB88-vdW and 0.16 (18%) in RPBE. On average rev-vdW-DF2 put the 7 from the gas 0.56 eV (77%) too low, the 5 splittings on the surface 0.29 eV (31%) too low and the 3 recombinations 0.28 eV (22%) too high. In rev-vdW-DF2, 29 differences between them of over 0.2 eV (0.87 on average) were 58% off, and 86% had the right sign. So rev-vdW-DF2 missed our pass mark (0.2 eV and 25%, with differences under 50% off and 85% right in sign). RPBE met it. Trends between faces are barely tested. No measured case had a halogen, a precursor or a large ligand, or was on Mo or a silicide.", "A random 162 steps were searched again on PET-MAD alone, about three times as hard and from another seed. In rev-vdW-DF2 its top was over 0.1 eV lower (about 14% of a typical barrier) in 24, and that much higher in 11. Only 10 of the lower ones were converged saddles that lead to the products, and those were at most 0.5 eV lower.", "As a test of the program alone, VASP made r²SCAN+rVV10 single points on the same structures for 1099 steps of smaller fragments without spin. Its barriers differed from our DFT code's by a mean 0.004 eV (0.6% of their mean size), and by at most 0.03."], "outcome": "The top is a saddle that was converged on DFT's forces, with a negative curvature along its mode. DFT relaxations from its two sides gave the structures before and after it. Those could stop at 0.05 eV/Å, so either may be a shelf and no true minimum.", "top_above_the_reactants_eV": {"rev-vdW-DF2": 0.49, "r²SCAN+rVV10": 0.6, "optB88-vdW": 0.44, "RPBE": 0.08, "range": "0.52 eV, 129% of their mean size (0.16 eV without RPBE)"}, "reaction_energy_eV": {"rev-vdW-DF2": -1.12, "r²SCAN+rVV10": -1.15, "optB88-vdW": -1.21, "RPBE": -1.58, "range": "0.46 eV, 36% of their mean size (0.09 eV without RPBE)", "signs": "agree"}, "rates": {"about": "By transition-state theory, at kT/h over the highest in free energy of the top and the two sides, with no tunnelling, diffusion or count of equivalent paths. Where two fragments meet, a constant is per site, and is to be multiplied by both coverages. The adsorbate's atoms vibrate harmonically on a rigid slab, with imaginary modes and those under 50 cm⁻¹ raised to that, which understates the entropy of what is loosely bound.", "°C": [200, 300, 400], "forward": {"rev-vdW-DF2_zero_point_change_to_the_top_eV": -0.05, "rev-vdW-DF2_prefactor_over_the_top_at_300_°C_per_s": "6.2e+13", "log10_rate_constant_per_s": {"rev-vdW-DF2": [9.1, 10.0, 10.6], "r²SCAN+rVV10": [7.9, 9.0, 9.8], "optB88-vdW": [9.6, 10.4, 10.9], "RPBE": [13.0, 13.1, 13.1], "range": [5.1, 4.1, 3.3], "range_without_RPBE": [1.7, 1.4, 1.1]}}, "backward": {"rev-vdW-DF2_zero_point_change_to_the_top_eV": -0.03, "rev-vdW-DF2_prefactor_over_the_top_at_300_°C_per_s": "4.3e+12", "log10_rate_constant_per_s": {"rev-vdW-DF2": [-4.2, -1.3, 0.8], "r²SCAN+rVV10": [-5.7, -2.5, -0.2], "optB88-vdW": [-4.7, -1.7, 0.5], "RPBE": [-5.2, -2.2, -0.1], "range": [1.5, 1.2, 1.0], "range_without_RPBE": [1.5, 1.2, 1.0]}}}, "in_rev-vdW-DF2": {"apart": {"CHCO*": "C to 2 Ir (×2); O to 1 Ir", "CH*": "C to 3 Ir", "CO*": "C to 1 Ir"}, "along_the_path": {"before": {"eV_against_the_top_on_the_structures_mesh": -0.3, "parting_C1–C3_Å": 1.42, "bonded": "C to 2 Ir; C to 1 Ir"}, "top": {"eV_against_the_top_on_the_structures_mesh": 0.0, "parting_C1–C3_Å": 1.61, "bonded": "C to 3 Ir; C to 1 Ir"}, "after": {"eV_against_the_top_on_the_structures_mesh": -1.47, "parting_C1–C3_Å": 2.92, "bonded": "C to 3 Ir; C to 1 Ir"}}, "at_the_top": {"bonds_to_the_slab_Å": {"C1–Ir(s)": [2.0, 2.13, 2.32], "C3–Ir(s)": [1.95]}, "own_bonds_Å": {"C1–H2": 1.1, "C1–C3": 1.61, "C3–O4": 1.18}, "bader_charge_e": -0.38, "bader_charges_e": {"C1": -0.37, "H2": 0.12, "C3": 0.91, "O4": -1.04}, "work_function_eV": {"clean": 5.53, "with_it": 5.67}, "d_band_centre_of_the_bonded_atoms_when_clean_eV": -2.03, "largest_move_of_a_slab_atom_Å": 0.1, "wavenumbers_cm-1": "379i 55 98 313 394 436 546 608 695 942 1817 2995", "structure_Å": "C1 0.00 0.00 1.26; H2 -0.57 -0.62 1.97; C3 1.44 0.30 1.91; O4 1.81 0.63 2.98; Ir(s) -0.73 -1.07 -0.67; Ir(s) 1.75 -0.29 0.07; Ir(s) -0.45 1.55 0.07"}}, "run_times": ["a search for a fragment's poses with the learned potential PET-MAD (76 atoms): 549 s on 16 vCPUs (Intel Xeon).", "a search for a step's saddles with the learned potential PET-MAD (76 atoms): 690 s on 16 vCPUs (AMD EPYC).", "rev-vdW-DF2 search for a saddle and its ends in our DFT code, with the learned potential PET-MAD choosing the steps (76 atoms): 2,046 s on 16 vCPUs (Intel Xeon).", "rev-vdW-DF2 relaxation of a slab in our DFT code (72 atoms): 37 s on 16 vCPUs (AMD EPYC).", "rev-vdW-DF2 single point on a slab in our DFT code, with a search for lower electronic states, 3 runs (72 to 76 atoms): 23 to 477 s each on 16 vCPUs (AMD EPYC).", "r²SCAN+rVV10 single point on a slab in our DFT code, with a search for lower electronic states, 2 runs (72 to 76 atoms): 120 to 173 s each on 16 vCPUs (AMD EPYC).", "optB88-vdW single point on a slab in our DFT code, with a search for lower electronic states, 2 runs (72 to 76 atoms): 48 to 63 s each on 16 vCPUs (AMD EPYC).", "RPBE single point on a slab in our DFT code, with a search for lower electronic states, 2 runs (72 to 76 atoms): 37 to 62 s each on 16 vCPUs (AMD EPYC).", "searches for saddles and their ends with a learned potential, and not DFT (76 atoms): 28 s on one shared H100.", "rev-vdW-DF2 force constants of an adsorbate by finite differences in our DFT code (76 atoms): 458 s on 16 vCPUs (AMD EPYC)."]}